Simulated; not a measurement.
{"formula": "HfO2", "space_group": "Pca2_1", "property": "a dopant's or impurity's charge states, levels and formation energy", "of": {"defect": "interstitial Mo"}, "series": ["Guests between the atoms in HfO2 (Pca2_1)", "Mo between the atoms in different crystals"], "results": {"r²SCAN": {"method": {"name": "r²SCAN supercell at one k-point, searched from several starting structures in PBEsol, corrected for its size, and set against HSE06's band edges, with the energies of the states that are stable or nearly so from a larger supercell of 192 atoms", "program": "VASP 6.6.1 for the supercells and the alignment of the band edges, and our DFT code for the host's permittivities, gap in HSE06 and competing phases, with our own scripts for the search, the relaxations and the size correction", "known_error": "As it's run here, against 10 measured levels of interstitials (all in Si or Ge), this method was 0.08 eV off on average, or 7% of the gap (18% at worst), where guessing mid-gap is 27% off. Any that it didn't find in the gap (2) count as at its edge. That passed our mark. As it's run here, against 33 measured levels of 4d and 5d metals on a site (21 in Si or Ge), this method was 0.18 eV off on average, or 14% of the gap (35% at worst), and mostly too high, where guessing mid-gap is 26% off. Any that it didn't find in the gap (5) count as at its edge. That passed our mark. The tests of the method as it's run here weren't blind: the calculation, and our rules for which values count, were refined after results on those cases had been seen, though nothing was fitted to them. Formation energies were checked only for 8 interstitial 3d metals in Si, and were 0.43 eV (16%) from measured ones on average, and mostly too low.", "formation_energies": "They are VASP's, all raised by 0.04 eV, which is our DFT code's difference from it on single points at a charge of +2, each with its own elements. That is because VASP's PAW files here are lighter. At a charge of 0 the shifted energy still lies about 0.14 eV below our DFT code's."}, "values": {"host_band_gap_in_HSE06_eV": 6.08, "stable_charges": [6, 5, 4, 3, 2, 1, 0], "further_charges_may_be_stable": true, "transition_levels": [{"charges": "+6/+5", "above_valence_band_eV": 1.0, "below_conduction_band_eV": 5.08}, {"charges": "+5/+4", "above_valence_band_eV": 1.42, "below_conduction_band_eV": 4.66}, {"charges": "+4/+3", "above_valence_band_eV": 2.05, "below_conduction_band_eV": 4.03}, {"charges": "+3/+2", "above_valence_band_eV": 2.83, "below_conduction_band_eV": 3.25}, {"charges": "+2/+1", "above_valence_band_eV": 3.3, "below_conduction_band_eV": 2.79}, {"charges": "+1/0", "above_valence_band_eV": 4.14, "below_conduction_band_eV": 1.94}], "formation_energy_with_fermi_level_at_valence_band_top_eV": {"+6": -7.93, "+5": -6.92, "+4": -5.5, "+3": -3.45, "+2": -0.62, "+1": 2.68, "0": 6.82}, "formation_energy_with_fermi_level_in_mid_gap_eV": 5.46, "growth_for_these_energies": {"favours_the_defect": "most", "chemical_potentials_from_elements_at_0_K_eV": {"Mo": 0.0}, "in_equilibrium_with": ["elemental Mo"]}, "unpaired_electrons": {"+6": 0, "+5": 1, "+4": 2, "+3": 3, "+2": 0, "+1": 1, "0": 0}, "capture_of_a_carrier": {"charge_before": 1, "captures": "hole", "zero_phonon_line_eV": 3.3, "relaxation_energy_eV": 0.88, "mean_phonon_energy_meV": 59, "huang_rhys_factor": null, "classical_barrier_to_nonradiative_capture_eV": 1.67, "emission_peak_if_radiative_eV": 2.42, "emission_width_at_300_K_eV": 0.59}}, "bader_charges": {"method": "Bader's partition of r²SCAN's density in our DFT code, on VASP's structures and spins, in units of e. They are usually much smaller than formal charges.", "by_the_cell's_charge": {"+6": {"guest": 2.79, "nearest_neighbours": [{"element": "O", "count": 6, "mean_charge": -1.2, "in_the_perfect_crystal": -1.37}]}, "+5": {"guest": 2.51, "nearest_neighbours": [{"element": "O", "count": 6, "mean_charge": -1.25, "in_the_perfect_crystal": -1.37}]}, "+4": {"guest": 2.18, "nearest_neighbours": [{"element": "O", "count": 6, "mean_charge": -1.29, "in_the_perfect_crystal": -1.37}]}, "+3": {"guest": 1.82, "nearest_neighbours": [{"element": "O", "count": 6, "mean_charge": -1.32, "in_the_perfect_crystal": -1.37}]}, "+2": {"guest": 1.41, "nearest_neighbours": [{"element": "O", "count": 7, "mean_charge": -1.33, "in_the_perfect_crystal": -1.37}]}, "+1": {"guest": 1.11, "nearest_neighbours": [{"element": "O", "count": 6, "mean_charge": -1.34, "in_the_perfect_crystal": -1.37}]}, "0": {"guest": 0.81, "nearest_neighbours": [{"element": "Hf", "count": 1, "mean_charge": 2.47, "in_the_perfect_crystal": 2.74}, {"element": "O", "count": 6, "mean_charge": -1.35, "in_the_perfect_crystal": -1.37}]}}}, "second_code": {"method": "Our DFT code repeated the stable states in r²SCAN as single points on VASP's structures and spins, with its own PAW files and its own energies of the elements. It then searched each for a lower electronic state, with the spin free and the atoms held. The structures, the band edges, any change in a larger supercell and any hydrogen-like estimate are taken from the first calculation, so those aren't checked.", "levels_above_valence_band": {"(+6/+5)": {"VASP_eV": 1.0, "dft_eV": 1.06, "difference_as_percent_of_the_gap": 0.9}, "(+5/+4)": {"VASP_eV": 1.42, "dft_eV": 1.46, "difference_as_percent_of_the_gap": 0.5}, "(+4/+3)": {"VASP_eV": 2.05, "dft_eV": 2.05, "difference_as_percent_of_the_gap": 0.1}, "(+3/+2)": {"VASP_eV": 2.83, "dft_eV": 2.71, "difference_as_percent_of_the_gap": -2.0}, "(+2/+1)": {"VASP_eV": 3.3, "dft_eV": 3.38, "difference_as_percent_of_the_gap": 1.4}, "(+1/0)": {"VASP_eV": 4.14, "dft_eV": 4.2, "difference_as_percent_of_the_gap": 0.9}}, "formation_energy_from_the_elements_in_mid_gap": {"VASP_eV": 5.43, "dft_eV": 5.46, "difference_as_percent": 0.6}, "search_by_charge": {"+6": "It found no state more than 0.05 eV lower.", "+5": "It found no state more than 0.05 eV lower.", "+4": "It found no state more than 0.05 eV lower.", "+3": "It found no state more than 0.05 eV lower.", "+2": "It found no state more than 0.05 eV lower.", "+1": "It found no state more than 0.05 eV lower.", "0": "It found no state more than 0.05 eV lower."}}, "g0w0": {"method": "Our DFT code ran G₀W₀ from r²SCAN, without spin–orbit coupling, on the host's own cell, with a k-mesh of 3×3×3, and on the defect's closed shells, with the supercell's 96 sites and one k-point. A closed shell's quasiparticle gives the level with the atoms held, and our own code corrects that for the cell's size, taking its charge as a point. VASP's energy of the relaxation that follows is added where an electron leaves, and subtracted where one arrives. A level that takes several electrons at once is the mean of its steps. These levels weren't converged in the cell's size or checked against measurements, and a d or f level can depend strongly on the functional from which G₀W₀ starts.", "host's_gap_eV": 6.45, "levels": {"(+6/+5)": {"r²SCAN's_level_as_percent_of_HSE06's_gap": 17, "G₀W₀'s_level_above_its_valence_band_eV": 0.96, "as_percent_of_its_gap": 15, "steps": [{"from_charge": 6, "to_charge": 5, "G₀W₀'s_level_with_the_atoms_held_eV": 2.49, "r²SCAN's_relaxation_energy_eV": 1.0, "change_in_a_larger_supercell_eV": -0.54}]}, "(+2/+1)": {"r²SCAN's_level_as_percent_of_HSE06's_gap": 54, "G₀W₀'s_level_above_its_valence_band_eV": 3.42, "as_percent_of_its_gap": 53, "steps": [{"from_charge": 2, "to_charge": 1, "G₀W₀'s_level_with_the_atoms_held_eV": 4.74, "r²SCAN's_relaxation_energy_eV": 1.34, "change_in_a_larger_supercell_eV": 0.02}]}, "(+1/0)": {"r²SCAN's_level_as_percent_of_HSE06's_gap": 68, "G₀W₀'s_level_above_its_valence_band_eV": 4.26, "as_percent_of_its_gap": 66, "steps": [{"from_charge": 0, "to_charge": 1, "G₀W₀'s_level_with_the_atoms_held_eV": 3.56, "r²SCAN's_relaxation_energy_eV": 0.73, "change_in_a_larger_supercell_eV": -0.03}]}}}}, "HSE06": {"method": {"name": "HSE06 supercell at one k-point, with the atoms relaxed from where r²SCAN left them after a search in PBEsol, and corrected for its size, with r²SCAN's changes of energy in a larger supercell of 192 atoms", "program": "Our DFT code, after the semilocal runs in VASP 6.6.1, with our own scripts for the search, the relaxations and the size correction", "known_error": "As it's run here, against 9 measured levels of interstitials (all in Si or Ge), this method was 0.13 eV off on average, or 12% of the gap (28% at worst), where guessing mid-gap is 26% off. Any that it didn't find in the gap (2) count as at its edge. That missed our pass mark, since it lacked over a fifth of the levels. It gave no value for 1 more. As it's run here, against 33 measured levels of 4d and 5d metals on a site (21 in Si or Ge), this method was 0.12 eV off on average, or 10% of the gap (32% at worst), and mostly too high, where guessing mid-gap is 26% off. Any that it didn't find in the gap (6) count as at its edge. That passed our mark. The tests of the method as it's run here weren't blind: the calculation, and our rules for which values count, were refined after results on those cases had been seen, though nothing was fitted to them."}, "values": {"host_band_gap_eV": 6.09, "stable_charges": [6, 5, 4, 3, 2, 1, 0], "further_charges_may_be_stable": true, "transition_levels": [{"charges": "+6/+5", "above_valence_band_eV": 0.91, "below_conduction_band_eV": 5.18}, {"charges": "+5/+4", "above_valence_band_eV": 1.38, "below_conduction_band_eV": 4.71}, {"charges": "+4/+3", "above_valence_band_eV": 2.01, "below_conduction_band_eV": 4.08}, {"charges": "+3/+2", "above_valence_band_eV": 2.78, "below_conduction_band_eV": 3.32}, {"charges": "+2/+1", "above_valence_band_eV": 3.43, "below_conduction_band_eV": 2.66}, {"charges": "+1/0", "above_valence_band_eV": 4.3, "below_conduction_band_eV": 1.79}], "capture_of_a_carrier": {"charge_before": 1, "captures": "hole", "zero_phonon_line_eV": 3.43, "relaxation_energy_eV": 0.9, "mean_phonon_energy_meV": 57, "huang_rhys_factor": null, "classical_barrier_to_nonradiative_capture_eV": 1.79, "emission_peak_if_radiative_eV": 2.53, "emission_width_at_300_K_eV": 0.6}}}, "DD-RSH-CAM": {"method": {"name": "DD-RSH-CAM supercell at one k-point, with the atoms relaxed from where r²SCAN left them after a search in PBEsol, and corrected for its size, with r²SCAN's changes of energy in a larger supercell of 192 atoms", "program": "Our DFT code, after the semilocal runs in VASP 6.6.1, with our own scripts for the search, the relaxations and the size correction", "known_error": "As it's run here, against 9 measured levels of interstitials (all in Si or Ge), this method was 0.23 eV off on average, or 20% of the gap (54% at worst), and mostly too high, where guessing mid-gap is 26% off. Any that it didn't find in the gap (2) count as at its edge. That missed our pass mark, since it lacked over a fifth of the levels. It gave no value for 1 more. As it's run here, against 31 measured levels of 4d and 5d metals on a site (21 in Si or Ge), this method was 0.17 eV off on average, or 13% of the gap (32% at worst), and mostly too high, where guessing mid-gap is 25% off. Any that it didn't find in the gap (6) count as at its edge. That passed our mark. It gave no value for 2 more. The tests of the method as it's run here weren't blind: the calculation, and our rules for which values count, were refined after results on those cases had been seen, though nothing was fitted to them."}, "values": {"host_band_gap_eV": 7.12, "stable_charges": [6, 5, 4, 3, 2, 1, 0], "further_charges_may_be_stable": true, "transition_levels": [{"charges": "+6/+5", "above_valence_band_eV": 1.41, "below_conduction_band_eV": 5.71}, {"charges": "+5/+4", "above_valence_band_eV": 1.94, "below_conduction_band_eV": 5.18}, {"charges": "+4/+3", "above_valence_band_eV": 2.46, "below_conduction_band_eV": 4.66}, {"charges": "+3/+2", "above_valence_band_eV": 3.73, "below_conduction_band_eV": 3.39}, {"charges": "+2/+1", "above_valence_band_eV": 4.04, "below_conduction_band_eV": 3.08}, {"charges": "+1/0", "above_valence_band_eV": 5.03, "below_conduction_band_eV": 2.09}]}}}, "formation_energy_from_the_elements_in_mid_gap": {"about": "The guest comes from its element at 0 K, and any atom that it replaces returns to its own, so no compound limits their chemical potentials. The Fermi level is in the middle of HSE06's gap, and each method has its own lowest charge there. The elements have r²SCAN's structures and magnetic orders in each method, but for weak moments and moves worth under 0.05 eV, and any change that r²SCAN found in a larger supercell is added in each. Unless it's noted otherwise, the r²SCAN and rev-vdW-DF2 values are VASP's, shifted by our DFT code's difference from it on single points in r²SCAN. The HSE06 value comes from the same code and supercells as its levels, with no dispersion forces. The rev-vdW-DF2 value comes from single points in VASP on r²SCAN's structures and spins, at each charge within 0.5 eV of the lowest in r²SCAN. HSE06's and rev-vdW-DF2's formation energies haven't been checked against measurements. HSE06's value rests on elemental Mo, and a hybrid is poorly suited to a metal with partly filled d bands.", "r²SCAN": {"program": "VASP, shifted towards our DFT code", "charge": 2, "energy_eV": 5.46}, "HSE06": {"program": "our DFT code", "charge": 2, "energy_eV": 5.22, "by_charge_with_fermi_level_at_valence_band_top_eV": {"+6": -7.96, "+5": -7.04, "+4": -5.66, "+3": -3.65, "+2": -0.88, "+1": 2.56, "0": 6.86}}, "rev-vdW-DF2": {"program": "VASP, shifted towards our DFT code", "charge": 2, "energy_eV": 5.41}, "agreement": {"on_the_sign": "they agree", "spread_eV": 0.24, "spread_as_percent_of_the_mean_size": 4}}, "explaining_quantities": {"about": "These are for the first supercell, and the charges that came out stable, except those whose energy is only an estimate. Each functional relaxes from the last one's structure, and stops once it's predicted to gain under 8 meV more (16 in r²SCAN, after its first step), so distances may be a few hundredths of an Å off its own minimum, or still the last one's. One k-point can split bonds that should be equal, by as much as 6% for a soft centre in a narrow gap, and so a splitting of that size doesn't show a real distortion. A guest's move off its site may be false too. Orbitals are Kohn–Sham ones at the supercell's one k-point, which misses the band edges, and count from that functional's own valence-band top with no correction for the cell's charge, so they aren't transition levels. The nearest atoms needn't all be bonded.", "host_band_edges_on_r²SCAN's_structure_with_the_mean_potentials_aligned": {"r²SCAN": {"valence_band_top_eV": 0.0, "conduction_band_bottom_eV": 4.9}, "HSE06": {"valence_band_top_eV": -0.73, "conduction_band_bottom_eV": 5.36}}, "host_static_permittivity_in_r²SCAN_principal_values": [19.2, 22.0, 23.7], "r²SCAN": {"moments_and_shares": "within VASP's atomic spheres", "by_charge": {"+6": {"nearest_atoms_Å": {"O": [1.82, 1.83, 1.85, 1.94, 1.95, 2.02]}, "largest_move_of_a_host_atom_Å": 1.07, "the_cell's_moment_μB": 0, "highest_filled_orbital": {"eV": -0.09, "percent_on_the_guest": 0}, "lowest_empty_orbital": {"eV": 2.0, "percent_on_the_guest": 66}}, "+5": {"nearest_atoms_Å": {"O": [1.85, 1.94, 1.94, 1.95, 1.96, 2.0]}, "largest_move_of_a_host_atom_Å": 0.88, "the_cell's_moment_μB": 1, "moment_on_the_guest_μB": 0.7, "highest_filled_orbital": {"eV": 1.28, "percent_on_the_guest": 59}, "lowest_empty_orbital": {"eV": 2.08, "percent_on_the_guest": 68}}, "+4": {"nearest_atoms_Å": {"O": [1.94, 1.97, 1.98, 1.98, 2.03, 2.05]}, "largest_move_of_a_host_atom_Å": 0.75, "the_cell's_moment_μB": 2, "moment_on_the_guest_μB": 1.43, "highest_filled_orbital": {"eV": 1.41, "percent_on_the_guest": 65}, "lowest_empty_orbital": {"eV": 2.35, "percent_on_the_guest": 68}}, "+3": {"nearest_atoms_Å": {"O": [2.02, 2.02, 2.03, 2.05, 2.08, 2.09]}, "largest_move_of_a_host_atom_Å": 0.66, "the_cell's_moment_μB": 3, "moment_on_the_guest_μB": 2.15, "highest_filled_orbital": {"eV": 1.77, "percent_on_the_guest": 66}, "lowest_empty_orbital": {"eV": 3.19, "percent_on_the_guest": 56}}, "+2": {"nearest_atoms_Å": {"O": [2.03, 2.07, 2.12, 2.14, 2.2, 2.27, 2.4]}, "largest_move_of_a_host_atom_Å": 0.53, "the_cell's_moment_μB": 0, "highest_filled_orbital": {"eV": 1.59, "percent_on_the_guest": 59}, "lowest_empty_orbital": {"eV": 3.67, "percent_on_the_guest": 66}}, "+1": {"nearest_atoms_Å": {"O": [2.07, 2.1, 2.12, 2.15, 2.17, 2.25]}, "largest_move_of_a_host_atom_Å": 0.4, "the_cell's_moment_μB": 1, "moment_on_the_guest_μB": 0.77, "highest_filled_orbital": {"eV": 2.45, "percent_on_the_guest": 70}, "lowest_empty_orbital": {"eV": 3.89, "percent_on_the_guest": 58}}, "0": {"nearest_atoms_Å": {"O": [2.11, 2.14, 2.16, 2.16, 2.21, 2.29], "Hf": [2.54, 2.63]}, "largest_move_of_a_host_atom_Å": 0.46, "the_cell's_moment_μB": 0, "highest_filled_orbital": {"eV": 3.18, "percent_on_the_guest": 64}, "lowest_empty_orbital": {"eV": 4.96, "percent_on_the_guest": 2}}}}, "HSE06": {"moments_and_shares": "Hirshfeld's and Voronoi's, in our DFT code", "by_charge": {"+6": {"nearest_atoms_Å": {"O": [1.8, 1.81, 1.83, 1.93, 1.93, 2.0]}, "largest_move_of_a_host_atom_Å": 1.06, "the_cell's_moment_μB": 0, "highest_filled_orbital": {"eV": -0.07, "percent_on_the_guest": 0}, "lowest_empty_orbital": {"eV": 3.19, "percent_on_the_guest": 54}}, "+5": {"nearest_atoms_Å": {"O": [1.84, 1.93, 1.93, 1.94, 1.96, 1.98]}, "largest_move_of_a_host_atom_Å": 0.89, "the_cell's_moment_μB": 1, "moment_on_the_guest_μB": 0.65, "highest_filled_orbital": {"eV": 1.18, "percent_on_the_guest": 47}, "lowest_empty_orbital": {"eV": 3.23, "percent_on_the_guest": 55}}, "+4": {"nearest_atoms_Å": {"O": [1.92, 1.96, 1.96, 1.97, 2.01, 2.03]}, "largest_move_of_a_host_atom_Å": 0.76, "the_cell's_moment_μB": 2, "moment_on_the_guest_μB": 1.32, "highest_filled_orbital": {"eV": 1.47, "percent_on_the_guest": 51}, "lowest_empty_orbital": {"eV": 3.66, "percent_on_the_guest": 54}}, "+3": {"nearest_atoms_Å": {"O": [2.0, 2.01, 2.02, 2.04, 2.06, 2.07]}, "largest_move_of_a_host_atom_Å": 0.68, "the_cell's_moment_μB": 3, "moment_on_the_guest_μB": 1.98, "highest_filled_orbital": {"eV": 1.91, "percent_on_the_guest": 54}, "lowest_empty_orbital": {"eV": 4.41, "percent_on_the_guest": 42}}, "+2": {"nearest_atoms_Å": {"O": [2.02, 2.05, 2.11, 2.12, 2.19, 2.25, 2.39]}, "largest_move_of_a_host_atom_Å": 0.53, "the_cell's_moment_μB": 0, "highest_filled_orbital": {"eV": 1.89, "percent_on_the_guest": 50}, "lowest_empty_orbital": {"eV": 5.06, "percent_on_the_guest": 50}}, "+1": {"nearest_atoms_Å": {"O": [2.06, 2.08, 2.1, 2.13, 2.15, 2.23]}, "largest_move_of_a_host_atom_Å": 0.39, "the_cell's_moment_μB": 1, "moment_on_the_guest_μB": 0.69, "highest_filled_orbital": {"eV": 2.81, "percent_on_the_guest": 52}, "lowest_empty_orbital": {"eV": 5.22, "percent_on_the_guest": 41}}, "0": {"nearest_atoms_Å": {"O": [2.09, 2.13, 2.14, 2.14, 2.2, 2.27], "Hf": [2.54]}, "largest_move_of_a_host_atom_Å": 0.46, "the_cell's_moment_μB": 0, "highest_filled_orbital": {"eV": 3.61, "percent_on_the_guest": 53}, "lowest_empty_orbital": {"eV": 6.13, "percent_on_the_guest": 1}}}}, "DD-RSH-CAM": {"moments_and_shares": "Hirshfeld's and Voronoi's, in our DFT code", "by_charge": {"+6": {"nearest_atoms_Å": {"O": [1.79, 1.8, 1.82, 1.91, 1.92, 1.99]}, "largest_move_of_a_host_atom_Å": 1.06, "the_cell's_moment_μB": 0, "highest_filled_orbital": {"eV": -0.08, "percent_on_the_guest": 0}, "lowest_empty_orbital": {"eV": 4.21, "percent_on_the_guest": 54}}, "+5": {"nearest_atoms_Å": {"O": [1.83, 1.91, 1.92, 1.93, 1.94, 1.96]}, "largest_move_of_a_host_atom_Å": 0.88, "the_cell's_moment_μB": 1, "moment_on_the_guest_μB": 0.68, "highest_filled_orbital": {"eV": 1.16, "percent_on_the_guest": 47}, "lowest_empty_orbital": {"eV": 4.32, "percent_on_the_guest": 55}}, "+4": {"nearest_atoms_Å": {"O": [1.93, 1.95, 1.95, 1.97, 2.01, 2.03]}, "largest_move_of_a_host_atom_Å": 0.76, "the_cell's_moment_μB": 2, "moment_on_the_guest_μB": 1.38, "highest_filled_orbital": {"eV": 1.29, "percent_on_the_guest": 50}, "lowest_empty_orbital": {"eV": 4.53, "percent_on_the_guest": 54}}, "+3": {"nearest_atoms_Å": {"O": [1.99, 2.01, 2.02, 2.03, 2.05, 2.06]}, "largest_move_of_a_host_atom_Å": 0.68, "the_cell's_moment_μB": 3, "moment_on_the_guest_μB": 2.04, "highest_filled_orbital": {"eV": 1.9, "percent_on_the_guest": 54}, "lowest_empty_orbital": {"eV": 5.56, "percent_on_the_guest": 40}}, "+2": {"nearest_atoms_Å": {"O": [2.02, 2.05, 2.11, 2.12, 2.18, 2.24, 2.38]}, "largest_move_of_a_host_atom_Å": 0.51, "the_cell's_moment_μB": 0, "highest_filled_orbital": {"eV": 2.05, "percent_on_the_guest": 51}, "lowest_empty_orbital": {"eV": 6.19, "percent_on_the_guest": 47}}, "+1": {"nearest_atoms_Å": {"O": [2.06, 2.08, 2.1, 2.14, 2.15, 2.22]}, "largest_move_of_a_host_atom_Å": 0.37, "the_cell's_moment_μB": 1, "moment_on_the_guest_μB": 0.72, "highest_filled_orbital": {"eV": 3.1, "percent_on_the_guest": 53}, "lowest_empty_orbital": {"eV": 6.34, "percent_on_the_guest": 38}}, "0": {"nearest_atoms_Å": {"O": [2.1, 2.14, 2.15, 2.15, 2.19, 2.27], "Hf": [2.51]}, "largest_move_of_a_host_atom_Å": 0.44, "the_cell's_moment_μB": 0, "highest_filled_orbital": {"eV": 3.84, "percent_on_the_guest": 54}, "lowest_empty_orbital": {"eV": 7.17, "percent_on_the_guest": 1}}}}}, "structure": {"host": {"relaxed_in": "r²SCAN", "relaxed_by": "our DFT code", "cell": {"a": 5.246, "b": 5.03, "c": 5.059}, "sites": [["Hf", "4a", 0.0325, 0.2329, 0], ["O", "4a", 0.1329, 0.4299, 0.3604], ["O", "4a", 0.2322, 0.9611, 0.75]], "starting_structure": "a calculated one from the Materials Project"}, "defect_in_r²SCAN": {"supercell_vectors_Å": [[10.492, 0.0, 0.0], [5.246, -10.06, 0.0], [5.246, 0.0, -10.118]], "the_16_nearest_atoms_from_the_guest_by_charge_Å": {"+6": [["O", 1.11, -1.09, 0.94], ["O", 1.1, 1.19, -0.85], ["O", -0.07, -1.2, -1.4], ["O", -0.23, 1.38, 1.35], ["O", -1.45, -0.94, 0.9], ["O", -1.53, 0.94, -0.92], ["Hf", 2.81, -0.05, 0.08], ["Hf", -1.0, -2.81, -0.06], ["Hf", -0.99, 2.82, -0.14], ["Hf", -1.2, 0.17, 2.79], ["Hf", -1.32, -0.14, -2.84], ["O", -2.51, -1.43, -1.44], ["O", 2.52, 1.04, 1.78], ["Hf", -3.41, -0.08, -0.12], ["O", -2.82, 1.0, 1.67], ["O", 2.8, -1.41, -1.41]], "+5": [["O", 0.09, -1.19, -1.41], ["O", 1.16, -1.23, 0.95], ["O", -0.15, 1.35, 1.38], ["O", 1.16, 1.35, -0.81], ["O", -1.4, -1.02, 0.92], ["O", -1.47, 0.95, -0.96], ["Hf", 2.73, -0.09, 0.06], ["Hf", -0.82, 2.81, -0.2], ["Hf", -0.81, -2.82, -0.06], ["Hf", -1.11, 0.11, 2.8], ["Hf", -1.21, -0.18, -2.87], ["O", -2.37, -1.46, -1.45], ["O", 2.6, 0.97, 1.8], ["Hf", -3.31, -0.12, -0.13], ["O", -2.74, 0.93, 1.69], ["O", 2.97, -1.5, -1.4]], "+4": [["O", 1.14, -1.29, 0.88], ["O", -1.44, 0.9, -1.01], ["O", -0.12, 1.38, 1.41], ["O", 0.19, -1.24, -1.54], ["O", 1.15, 1.43, -0.86], ["O", -1.45, -1.16, 0.88], ["Hf", 2.67, -0.12, -0.07], ["Hf", -0.7, -2.78, -0.23], ["Hf", -0.71, 2.78, -0.29], ["Hf", -1.13, 0.0, 2.66], ["Hf", -1.11, -0.24, -2.93], ["O", -2.3, -1.52, -1.52], ["O", 2.63, 0.92, 1.7], ["O", -2.73, 0.86, 1.61], ["Hf", -3.28, -0.18, -0.22], ["O", 0.29, -1.24, 3.5]], "+3": [["O", -1.43, 0.97, -1.04], ["O", 1.17, -1.38, 0.9], ["O", 0.25, -1.31, -1.53], ["O", 1.23, 1.4, -0.86], ["O", -1.43, -1.19, 0.92], ["O", -0.04, 1.45, 1.5], ["Hf", 2.63, -0.16, -0.05], ["Hf", -0.61, 2.74, -0.23], ["Hf", -0.99, -0.01, 2.66], ["Hf", -0.54, -2.79, -0.14], ["Hf", -1.01, -0.24, -2.86], ["O", -2.25, -1.47, -1.49], ["Hf", -3.2, -0.17, -0.18], ["O", -2.63, 0.86, 1.65], ["O", 2.71, 0.89, 1.71], ["O", -0.02, 1.46, -3.46]], "+2": [["O", -1.14, 1.19, -1.18], ["O", 1.06, -1.14, -1.36], ["O", 0.53, 1.42, 1.49], ["O", 1.34, -1.22, 1.14], ["O", -1.24, -1.42, 1.13], ["O", 1.52, 1.41, -0.92], ["O", -1.49, -1.31, -1.35], ["Hf", -0.36, -0.16, 2.62], ["Hf", 0.04, -2.67, -0.08], ["O", -2.03, 0.9, 1.58], ["Hf", -0.06, 2.74, -0.21], ["Hf", -2.76, -0.08, -0.13], ["Hf", 2.76, -0.19, -0.14], ["Hf", -0.4, -0.11, -2.82], ["O", 3.19, 0.87, 1.62], ["O", 0.56, 1.52, -3.51]], "+1": [["O", -1.33, 1.02, -1.22], ["O", 1.23, -1.42, 0.95], ["O", 0.6, -1.31, -1.55], ["O", 0.18, 1.46, 1.57], ["O", 1.38, 1.4, -0.93], ["O", -1.43, -1.43, 0.99], ["Hf", 2.59, -0.23, -0.15], ["Hf", -0.75, -0.17, 2.54], ["Hf", -0.35, 2.63, -0.25], ["Hf", -0.27, -2.74, -0.18], ["O", -1.96, -1.52, -1.51], ["Hf", -0.73, -0.24, -2.86], ["Hf", -2.95, -0.21, -0.21], ["O", -2.43, 0.8, 1.61], ["O", 2.9, 0.8, 1.61], ["O", 0.24, 1.42, -3.53]], "0": [["O", 1.19, -1.44, 0.96], ["O", -1.39, 1.06, -1.24], ["O", 0.53, -1.39, -1.56], ["O", 1.36, 1.41, -0.91], ["O", 0.16, 1.49, 1.63], ["O", -1.47, -1.43, 1.02], ["Hf", 2.53, -0.21, -0.09], ["Hf", -0.42, 2.59, -0.18], ["Hf", -0.81, -0.14, 2.53], ["Hf", -0.34, -2.74, -0.17], ["Hf", -0.78, -0.24, -2.77], ["O", -2.04, -1.56, -1.47], ["Hf", -2.95, -0.2, -0.16], ["O", -2.51, 0.8, 1.68], ["O", 2.85, 0.81, 1.67], ["O", 0.19, 1.41, -3.5]]}}}, "notes": {"on all the methods": ["Charges from +6 to 0 were calculated, in a supercell of 96 atoms whose images lie 10.5 Å apart. There, at one mean-value k-point, away from Γ, VASP relaxed 122 defect structures with PBEsol, and then, with r²SCAN, the best at each charge that the defect held. A relaxation stops, often at its first step in the second functional, once it is predicted to gain under 4 meV more in the first or 8 meV in the second (16 after its first step), and that gain is counted. One that runs out of steps may have up to 50 meV left. The size correction (after Kumagai and Oba) uses a static permittivity of 19 to 24 by axis. Of the structures in PBEsol, 76 began from random places, at charges of +6, +5, +4, +3, +2, +1 and 0. Where PBEsol left other forms near the best there, the lowest few were relaxed in r²SCAN too. Last, seven in PBEsol began from the best structure of a nearby charge. That stage found no clearly lower state that is counted. Since the first supercell's size can decide between close structures, three more of them, at charges of +6 and +5, were relaxed in r²SCAN in a larger one too. No clearly lower state came of that.", "Only its likeliest places and some random ones were calculated, so a lower one may have been missed.", "A guest that takes a host atom's site, and leaves that atom between the others, can count as this defect too, but the search often misses such forms. The values aren't compared with those of the two as separate defects, which may cost less.", "Only the nearest neighbours are listed, so longer bonds may be left out.", "Every value leaves out spin–orbit coupling, which in r²SCAN narrows the host's gap by 0.05 eV (1%).", "The host was relaxed with its symmetry kept. On a coarser k-mesh that both codes took, VASP's gap with the supercell's PAW files differs from our DFT code's in HSE06 by −0.092 eV (−1.5%), and in DD-RSH-CAM by −0.169 eV (−2.4%). The conduction-band bottom is set by our DFT code's gap, so depths below it from VASP's cells would change by as much against VASP's own.", "DD-RSH-CAM's share of exact exchange comes from the electronic permittivity in r²SCAN, and wasn't made self-consistent. Fitted to the screening in the random-phase approximation on r²SCAN's bands, its inverse range is 1.53 Å⁻¹.", "The search can still miss a lower structure. In 91 settled defects of a random sample, twelve further random starting structures at each charge that they held lowered the least energy at some Fermi level by over 0.1 eV in 11, in r²SCAN's first supercell. The median of those falls was 0.4 eV (17% of the gap), and the largest 1.9 eV. Counting unstable charges too, 27 of 424 states fell by over 0.1 eV. This record's values include no such further random structures.", "To scale any error here, 0.1 eV is 1.6% of this crystal's gap in HSE06. The tests and other runs of ours that the methods' notes cite mostly used earlier builds of the programs."], "on r²SCAN": ["Aligned by the mean electrostatic potential, HSE06's valence-band top lies 0.73 eV below r²SCAN's, and its conduction-band bottom 0.46 eV above r²SCAN's, whose gap is 4.90 eV with the supercell's settings. Unless it is said below, a deep level stays put while those edges move, so its depth changes by that edge's shift.", "With r²SCAN, VASP also relaxed the states that are stable or nearly so in a larger supercell, of 192 atoms whose images lie 14.3 Å apart, and corrected them likewise. That changed their energies by +1.51 eV at +6, +0.97 eV at +5, +0.63 eV at +4, +0.36 eV at +3, −0.01 eV at +2, +0.01 eV at +1 and −0.02 eV at 0. The results include those changes, while the structures and the relaxation that follows a capture are the first cell's. Any other charge takes the change of the nearest one that was repeated. Counting from the valence-band top, the first cell alone gave (+6/+5) at 1.54 eV; (+5/+4) at 1.76 eV; (+4/+3) at 2.32 eV; (+3/+2) at 3.21 eV; (+2/+1) at 3.28 eV; (+1/0) at 4.17 eV. A still larger cell might move (+6/+5), (+5/+4), (+4/+3), (+3/+2) and the formation energy by up to as much again, either way.", "At a charge of +4, with two unpaired electrons and 77% of the atoms' spin on one Mo, it has 6 O at 1.94 to 2.05 Å, and one Hf atom has moved 0.7 Å away from it. At a charge of +3, with three unpaired electrons and 77% of the atoms' spin on one Mo, it has 6 O at 2.02 to 2.09 Å. At a charge of +5, with one unpaired electron and 71% of the atoms' spin on one Mo, it has 6 O at 1.85 to 2.00 Å, and 4 O atoms have moved 0.7 to 0.9 Å off their sites. At a charge of +2, it has 7 O at 2.03 to 2.40 Å. At a charge of +6, it has 6 O at 1.82 to 2.02 Å, and one Hf atom has moved 1.1 Å away from it.", "At a charge of +1 the defect can capture a hole from the valence-band top, which frees 3.30 eV. The atoms then move, by 5.5 amu^½ Å in mass-weighted distance, and give 0.88 eV to phonons, so the emission peaks at 2.42 eV. Of that relaxation, 0.27 eV is the correction for the cell's size, mostly for the ions' polarisation beyond it. The motion and its forces are only those within the cell. By the forces that set off that motion, the phonons' mean energy is 59 meV. That makes the band 0.54 eV wide at half its height in the cold, and 0.59 eV at 300 K. The two states' parabolas cross 1.7 eV up, which is the classical barrier to capture without light. Any error in HSE06's gap passes into these energies. Stiff modes rule the phonons' mean energy, and far softer ones the atoms' motion, so that Huang–Rhys factor can't be trusted. This isn't the light of a transition within Mo's own d or f shells, which wasn't calculated. The hole is taken from its band's edge, though by this method it first traps itself in this crystal, by 0.57 eV, which would lower the zero-phonon line by as much. In our tests of an earlier version of this method in GaN, emission peaks were 0.15 to 0.9 eV too low, or 4 to 26% of its gap.", "Where Mo has a partly filled d or f shell, its levels are less sure, since r²SCAN misplaces such a shell. No run was made at a negative charge, since the search stops where PBEsol shows no level of the defect's own for more electrons, so such a state isn't ruled out. At a charge of +6 the correction for the cell's size is 3.9 eV. It takes the charge as a point, and hasn't been tested here at so high a charge, so what rests on that state is less sure than usual.", "With the Fermi level less than 1.39 eV above the valence-band top its energy is below zero, so it would form until it had pushed the Fermi level back.", "The size correction reaches 3.9 eV in the first supercell, so the energy at a charge of +6, +5 and +4 is less sure. Its structure at a charge of +1 and 0 isn't described here, and may differ by bonds that are broken or made. HSE06 often makes so wide a gap too narrow, by a few tenths of an eV or, in the widest, by over 2 eV, so levels may lie further from one edge or both than is given, and one just inside the true gap may be missed. The edges' error also passes into the formation energies of charged states, and of those with a shallow or localised carrier.", "The chemical potentials rest on energies at 0 K in r²SCAN, by our DFT code, of the elements, the host and any competing phases, each relaxed within its symmetry and searched for lower magnetic states in small cells. Those phases were picked from lists of known and predicted crystals by earlier calculations and learned potentials' estimates, so one may have been missed. Unmeasured cells that seem to be only the host with a little of the guest weren't counted."], "on HSE06": ["Our DFT code then relaxed the perfect cell and seven of the defect's structures in HSE06, on the same lattice. The perfect cell's atoms moved by up to 0.01 Å, which gained 0.01 eV, and the defect's structures were given the same moves beforehand. The valence-band top and the gap of 6.09 eV are HSE06's by our DFT code for the crystal's own cell, whose atoms were relaxed likewise, but on a k-mesh and with its symmetry kept. That widened the gap by 0.01 eV.", "At each structure's end our DFT code searched for a lower electronic state, with the net spin free. The atoms were held in that search, so it can miss a state that is lower only once they have moved. For the states that count it found none more than 0.03 eV lower.", "With r²SCAN, VASP also relaxed the states that are stable or nearly so in a larger supercell, of 192 atoms whose images lie 14.3 Å apart, and corrected them likewise. That changed their energies by +1.51 eV at +6, +0.97 eV at +5, +0.63 eV at +4, +0.36 eV at +3, −0.01 eV at +2, +0.01 eV at +1 and −0.02 eV at 0. HSE06 wasn't run in that cell, and its energies at those charges are given the same changes. A still larger cell might move a level by up to as much again, either way. Any other charge takes the change of the nearest one that was repeated.", "As the Fermi level rises through the gap, the defect's charge goes from +6 to +5, then +4, then +3, then +2, then +1, then 0. (+6/+5) lies 0.91 eV above the valence-band top and 5.18 eV below the conduction-band bottom. (+5/+4) lies 1.38 eV above the valence-band top and 4.71 eV below the conduction-band bottom. (+4/+3) lies 2.01 eV above the valence-band top and 4.08 eV below the conduction-band bottom. (+3/+2) lies 2.78 eV above the valence-band top and 3.32 eV below the conduction-band bottom. (+2/+1) lies 3.43 eV above the valence-band top and 2.66 eV below the conduction-band bottom. (+1/0) lies 4.30 eV above the valence-band top and 1.79 eV below the conduction-band bottom. No negative state was found to be stable in the gap.", "Counting from the valence-band top, the study from r²SCAN's energies, in HSE06's gap of 6.08 eV on r²SCAN's structure, has (+6/+5) at 1.00 eV; (+5/+4) at 1.42 eV; (+4/+3) at 2.05 eV; (+3/+2) at 2.83 eV; (+2/+1) at 3.30 eV; (+1/0) at 4.14 eV.", "At a charge of +4, with two unpaired electrons and 66% of the atoms' spin on one Mo, it has 6 O at 1.92 to 2.03 Å, and 4 O atoms have moved 0.6 to 0.8 Å off their sites. At a charge of +5, with one unpaired electron and 63% of the atoms' spin on one Mo, it has 6 O at 1.84 to 1.98 Å, and 3 O atoms have moved 0.7 to 0.9 Å off their sites. At a charge of +3, with three unpaired electrons and 66% of the atoms' spin on one Mo, it has 6 O at 2.00 to 2.07 Å. At a charge of +6, it has 6 O at 1.80 to 2.00 Å, and one Hf atom has moved 1.1 Å away from it. At a charge of +2, it has 7 O at 2.02 to 2.39 Å.", "The defect's own relaxation in HSE06 gained 0.05 eV at +6, 0.06 eV at +5, 0.05 eV at +4, 0.03 eV at +3, 0.03 eV at +2, 0.03 eV at +1 and 0.03 eV at 0.", "At a charge of +1 the defect can capture a hole from the valence-band top, which frees 3.43 eV. The atoms then move, by 5.4 amu^½ Å in mass-weighted distance, and give 0.90 eV to phonons, so the emission peaks at 2.53 eV. Of that relaxation, 0.27 eV is the correction for the cell's size, mostly for the ions' polarisation beyond it. The motion and its forces are only those within the cell. By the forces that set off that motion, the phonons' mean energy is 57 meV. That makes the band 0.53 eV wide at half its height in the cold, and 0.60 eV at 300 K. The two states' parabolas cross 1.8 eV up, which is the classical barrier to capture without light. Any error in HSE06's gap passes into these energies. Stiff modes rule the phonons' mean energy, and far softer ones the atoms' motion, so that Huang–Rhys factor can't be trusted. This isn't the light of a transition within Mo's own d or f shells, which wasn't calculated. This hybrid's light, as it's calculated here, wasn't checked against measurement.", "Where Mo has a partly filled d or f shell, its levels are less sure, since its starting structures and spins come from semilocal functionals, and a hybrid too can misplace such a shell. No run was made at a negative charge, since the search stops where PBEsol shows no level of the defect's own for more electrons, so such a state isn't ruled out. At a charge of +6 the correction for the cell's size is 2.6 eV. It takes the charge as a point, and hasn't been tested here at so high a charge, so what rests on that state is less sure than usual.", "HSE06 often makes so wide a gap too narrow, by a few tenths of an eV or, in the widest, by over 2 eV, so levels may lie further from one edge or both than is given, and one just inside the true gap may be missed."], "on DD-RSH-CAM": ["Our DFT code then relaxed the perfect cell and seven of the defect's structures in DD-RSH-CAM, on the same lattice. The perfect cell's atoms moved by up to 0.01 Å, which gained 0.03 eV, and the defect's structures were given the same moves beforehand. The valence-band top and the gap of 7.12 eV are DD-RSH-CAM's by our DFT code for the crystal's own cell, whose atoms were relaxed likewise, but on a k-mesh and with its symmetry kept. That widened the gap by 0.03 eV. DD-RSH-CAM's share of exact exchange falls from 100% at short range to 21% at long range, which is the inverse of the crystal's electronic permittivity, and is half way between at 0.3 Å. Where a band edge is made of d levels whose shell isn't full, DD-RSH-CAM's gap can be far too wide: by 1 to 3 eV in the monoxides from MnO to NiO (Liu et al., 2020, J. Phys.: Condens. Matter 32, 015502). In our tests it is 0.7 eV too wide in TiO₂, whose shell is empty, and in LiCoO₂, whose cobalt has no moment, it is 6.5 eV where HSE06 gives 4.2.", "At each structure's end our DFT code searched for a lower electronic state, with the net spin free. The atoms were held in that search, so it can miss a state that is lower only once they have moved. For the states that count it found none more than 0.03 eV lower.", "With r²SCAN, VASP also relaxed the states that are stable or nearly so in a larger supercell, of 192 atoms whose images lie 14.3 Å apart, and corrected them likewise. That changed their energies by +1.51 eV at +6, +0.97 eV at +5, +0.63 eV at +4, +0.36 eV at +3, −0.01 eV at +2, +0.01 eV at +1 and −0.02 eV at 0. DD-RSH-CAM wasn't run in that cell, and its energies at those charges are given the same changes. A still larger cell might move a level by up to as much again, either way. Any other charge takes the change of the nearest one that was repeated.", "No negative state was found to be stable in the gap.", "Counting from the valence-band top, the study from r²SCAN's energies, in HSE06's gap of 6.1 eV, has (+6/+5) at 1.00 eV; (+5/+4) at 1.42 eV; (+4/+3) at 2.05 eV; (+3/+2) at 2.83 eV; (+2/+1) at 3.30 eV; (+1/0) at 4.14 eV. That puts (+6/+5) 5.08 eV, (+5/+4) 4.66 eV, (+4/+3) 4.03 eV, (+3/+2) 3.25 eV, (+2/+1) 2.79 eV and (+1/0) 1.94 eV below HSE06's conduction-band bottom.", "At a charge of +4, with two unpaired electrons and 69% of the atoms' spin on one Mo, it has 6 O at 1.93 to 2.03 Å, and 4 O atoms have moved 0.6 to 0.8 Å off their sites. At a charge of +5, with one unpaired electron and 65% of the atoms' spin on one Mo, it has 6 O at 1.83 to 1.96 Å, and 3 O atoms have moved 0.7 to 0.9 Å off their sites. At a charge of +3, with three unpaired electrons and 68% of the atoms' spin on one Mo, it has 6 O at 1.99 to 2.06 Å. At a charge of +6, it has 6 O at 1.79 to 1.99 Å, and one Hf atom has moved 1.1 Å away from it. At a charge of +2, it has 7 O at 2.02 to 2.38 Å.", "The defect's own relaxation in DD-RSH-CAM gained 0.14 eV at +6, 0.11 eV at +5, 0.07 eV at +4, 0.05 eV at +3, 0.03 eV at +2, 0.03 eV at +1 and 0.04 eV at 0.", "Of that relaxation, 0.28 eV is the correction for the cell's size, mostly for the ions' polarisation beyond it. The motion and its forces are only those within the cell. By the forces that set off that motion, the phonons' mean energy is 59 meV. That makes the band 0.55 eV wide at half its height in the cold, and 0.61 eV at 300 K. The two states' parabolas cross 2.6 eV up, which is the classical barrier to capture without light. Any error in DD-RSH-CAM's gap passes into these energies. Stiff modes rule the phonons' mean energy, and far softer ones the atoms' motion, so that Huang–Rhys factor can't be trusted. This isn't the light of a transition within Mo's own d or f shells, which wasn't calculated. This hybrid's light, as it's calculated here, wasn't checked against measurement.", "Where Mo has a partly filled d or f shell, its levels are less sure, since its starting structures and spins come from semilocal functionals, and a hybrid too can misplace such a shell. No run was made at a negative charge, since the search stops where PBEsol shows no level of the defect's own for more electrons, so such a state isn't ruled out. At a charge of +6 the correction for the cell's size is 2.7 eV. It takes the charge as a point, and hasn't been tested here at so high a charge, so what rests on that state is less sure than usual."]}, "run_times": ["HSE06 single point, with a search for lower states, in our DFT code, 2 runs (96 to 97 atoms): 877 to 928 s each on 8 vCPUs (AMD EPYC).", "HSE06 relaxation, with a search for lower states, in our DFT code, 8 runs (96 to 97 atoms): 593 to 10,205 s each on 8 vCPUs (AMD EPYC, Intel Xeon).", "HSE06 band edges of the host in our DFT code (12 atoms): 23 s on 16 vCPUs (AMD EPYC).", "HSE06 relaxation of the host's own cell in our DFT code (12 atoms): 108 s on 8 vCPUs (Intel Xeon).", "HSE06 band edges of the host in our DFT code (12 atoms): 85 s on 8 vCPUs (Intel Xeon).", "DD-RSH-CAM single point, with a search for lower states, in our DFT code, 2 runs (96 to 97 atoms): 1,168 to 2,378 s each on 8 vCPUs (AMD EPYC, Intel Xeon).", "DD-RSH-CAM relaxation, with a search for lower states, in our DFT code, 8 runs (96 to 97 atoms): 1,048 to 8,600 s each on 8 vCPUs (AMD EPYC, Intel Xeon).", "DD-RSH-CAM band edges of the host in our DFT code (12 atoms): 36 s on 16 vCPUs (AMD EPYC).", "DD-RSH-CAM relaxation of the host's own cell in our DFT code (12 atoms): 129 s on 8 vCPUs (AMD EPYC).", "DD-RSH-CAM band edges of the host in our DFT code (12 atoms): 186 s on 8 vCPUs (Intel Xeon).", "HSE06 single point of a reference in our DFT code (1 atoms): 21 s on 8 vCPUs (AMD EPYC).", "r²SCAN single point, with a search for lower states, in our DFT code, 8 runs (96 to 97 atoms): 100 to 679 s each on 8 vCPUs (AMD EPYC, Intel Xeon).", "r²SCAN single point of a reference in our DFT code (1 atoms): 4 s on 8 vCPUs (AMD EPYC).", "G₀W₀ of the host in our DFT code (12 atoms): 14 s on 16 vCPUs (AMD EPYC).", "G₀W₀ of a doped supercell in our DFT code, 3 runs (97 atoms): 176 to 182 s each on 16 vCPUs (Intel Xeon)."]}